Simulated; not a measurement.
{"formula": "BiMg2AlO6", "space_group": "R3", "property": "piezoelectric response", "method": {"name": "r²SCAN, from the Berry phases and stresses of strained cells, the Born charges and the vibrations at Γ, at 0 K", "program": "dft", "known_error": "In our tests of r²SCAN on three crystals like wurtzite, d₃₃ was 2 to 20% from the measured one, and a soft crystal's coefficients, or those whose electrons' and atoms' parts largely cancel, can be much further off."}, "notes": ["The coefficients are the independent ones of one domain, in Voigt's notation, with x along a and y in the plane of a and b. e is for a held strain, and d for a free crystal. Both change sign in the inverted crystal.", "The values leave out spin–orbit coupling.", "The remaining notes are on the crystal's structure and ground state.", "The gap in r²SCAN is typically 20 to 30% too narrow, by our tests."], "caution": "Some of these results are doubtful; see the notes after them.", "values": {"largest_longitudinal_e_C_per_m2": 0.21, "largest_longitudinal_d_pC_per_N": 1.2, "largest_shear_d_pC_per_N": 2.9, "size_of_hydrostatic_d_pC_per_N": 0.5, "largest_longitudinal_g_mV_m_per_N": 11.6, "largest_thickness_coupling_k2_percent": 0.1, "largest_shear_thickness_coupling_k2_percent": 0.8, "largest_clamped_film_e31f_C_per_m2": 0.33, "largest_harvesting_figure_GPa": 0.93, "e_C_per_m2": {"e11": 0.08, "e14": 0.0, "e15": -0.25, "e22": -0.1, "e31": 0.23, "e33": -0.16}, "d_pC_per_N": {"d11": 0.2, "d14": -0.2, "d15": -2.6, "d22": -0.6, "d31": 0.8, "d33": -1.1}, "elastic_constants_GPa": {"C11": 316, "C12": 115, "C13": 98.4, "C33": 295, "C44": 98.2, "C14": 6.1, "C15": -16.0}}, "structure": {"cell": {"a": 5.16, "c": 13.778}, "sites": [["Bi", "3a", 0, 0, 0], ["Mg", "3a", 0, 0, 0.2084], ["Mg", "3a", 0, 0, 0.7125], ["Al", "3a", 0, 0, 0.5014], ["O", "9b", 0.0078, 0.641, 0.7715], ["O", "9b", 0.0443, 0.3807, 0.2651]], "relaxed_in": "r²SCAN", "starting_structure": "a calculated one from the Alexandria database"}, "ground_state": {"method": "r²SCAN", "program": "dft", "energy_above_hull_meV_per_atom": 50, "magnetic_order": "none"}, "notes_on_the_results": {"notes": ["The longitudinal e is largest in size along (x, y, z) = (0.20, 0.81, 0.54), at −0.21 C/m². Of that, 0.00 comes from the electrons with the atoms held, and −0.21 from the atoms' shifts, to which the vibration at 395 cm⁻¹ (46% Al, 39% O and 14% Mg, by kinetic energy) gives −0.27.", "A plate's most nearly longitudinal thickness vibration has a coupling k² of up to 0.1%, with the plate's normal along (x, y, z) = (0.15, 0.85, 0.51). Along it, the static permittivity with the cell held is 11.7, and the stiffness against stretching is 311 GPa. A shear thickness vibration's k² is up to 0.8%, with the normal along (x, y, z) = (0.57, 0.82, −0.03). Its motion is along (x, y, z) = (−0.35, 0.19, 0.92), with an e of 0.28 C/m² in size and a stiffness at zero field of 97.1 GPa. The static permittivity along that normal is 10.8.", "In a film that its substrate holds in the plane, the transverse coefficient e₃₁,f, which is the charge on its faces for a stretch in the plane, is up to 0.33 C/m² in size, with the film's normal along (x, y, z) = (−0.53, 0.00, 0.85). With that normal, e₃₁,f is +0.33 C/m² for a stretch along (x, y, z) = (−0.46, 0.84, −0.29), against +0.23 for one across that. Of the +0.33, +0.09 comes from the electrons with the atoms held, and +0.24 from the atoms' shifts, to which the vibration at 306 cm⁻¹ (60% O and 31% Mg, by kinetic energy) gives +0.25. The harvesting figure e₃₁,f²/ε is up to 0.93 GPa, with the normal along (x, y, z) = (0.26, 0.57, 0.78), where the film's relative permittivity is 12.9.", "In size, the largest longitudinal d is 1.2 pC/N, along (x, y, z) = (0.09, 0.76, 0.64). The largest voltage coefficient g of a plate with electrodes on its faces, which is d over the free crystal's permittivity, both along its normal, is 11.6 mV m/N, along (x, y, z) = (0.10, 0.84, 0.53). The largest shear coefficient of any cut is 2.9 pC/N in size, with the field along (x, y, z) = (0.60, 0.80, 0.00), and the shear in a plane that contains the field. The hydrostatic coefficient, which is the polarisation that an equal pressure on all sides gives, is 0.5 pC/N in size. For a field along the polar axis, in whichever sense gives the larger result, the least of the three principal strain coefficients is −0.8 pC/N. That is no further from zero than its error of 0.8 pC/N, so its sign isn't settled."]}, "run_times": {"this_property": ["r²SCAN DFPT Γ-point phonons, permittivity and Born charges with their ground state (10 atoms, 162 k-points, further k-points of its own for the field's response): 25 s on 16 vCPUs (Intel Xeon).", "r²SCAN single point with Berry-phase polarisation, 5 runs (10 atoms, 5×5×5 k-mesh): 12 to 37 s each on 4 vCPUs, summing to 2.2 min.", "Together these used 15 vCPU-minutes."]}}